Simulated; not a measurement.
{"series": "Rh(acac)3* → Rh(CH3C(O)CHC(CH2)O)(acac)2* + H* (acac is acetylacetonate, C5H7O2) on Rh(211)", "what_changes": "the layer that covers the face", "about": "These values are gathered from the members' own records, and the series may have further members that aren't given here. A pair of members is compared in the methods that have both. The methods disagree on it if two put it in opposite orders, each by more than any stated margin, and it's otherwise too close to tell if one is within that margin. Signs are counted likewise. A percentage is null where the mean size is within the margin. Agreement between methods doesn't show that they're right.", "quantities": [{"quantity": "the top above the free molecule, in eV", "methods_and_checks": ["Plane-wave PAW DFT. rev-vdW-DF2 made the structures and vibrations, from starts that learned potentials proposed, and r²SCAN+rVV10, optB88-vdW and RPBE are single points on those structures. optB88-vdW is close kin to rev-vdW-DF2, so their agreement shows little. RPBE has no dispersion, so it binds large fragments too weakly, to the slab and to each other. A star marks what is adsorbed. Energies are electronic, with no zero-point energy unless they say so. PET-MAD ran with D3 dispersion. A covered cell keeps its whole layer, and no barrier to getting through that is counted. Against 15 barriers of small molecules on Ru, Rh, Ir and NiAl, derived from measurements (three are those of functionals that match molecular beams, one of them RPBE), the mean absolute error was 0.41 eV (46% of the mean size) in rev-vdW-DF2, 0.50 (55%) in r²SCAN+rVV10, 0.35 (39%) in optB88-vdW and 0.16 (18%) in RPBE. On average rev-vdW-DF2 put the 7 from the gas 0.56 eV (77%) too low, the 5 splittings on the surface 0.29 eV (31%) too low and the 3 recombinations 0.28 eV (22%) too high. In rev-vdW-DF2, 29 differences between them of over 0.2 eV (0.87 on average) were 58% off, and 86% had the right sign. So rev-vdW-DF2 missed our pass mark (0.2 eV and 25%, with differences under 50% off and 85% right in sign). RPBE met it. Trends between faces are barely tested. No measured case had a halogen, a precursor or a large ligand, or was on Mo or a silicide. That check is of clean faces. Among spectators only two values were checked, water's binding among O on Ru and CO's barrier to burning among O on Rh (with 0.44 of a layer, against the measured 0.5), and the mean absolute error was 0.18 eV (20% of the mean size) in rev-vdW-DF2, 0.33 (37%) in r²SCAN+rVV10, 0.18 (21%) in optB88-vdW and 0.27 (30%) in RPBE. These are too few for a pass."], "members": [{"member": "none", "rev-vdW-DF2": -2.41, "r²SCAN+rVV10": -3.26, "optB88-vdW": -2.36, "RPBE": 1.34}, {"member": "CH3*, 1 in the cell, or 0.6 a nm²", "note": "Its own record lists doubts.", "rev-vdW-DF2": -2.38, "r²SCAN+rVV10": -3.24, "optB88-vdW": -2.34, "RPBE": 1.38}, {"member": "acac*, 2 in the cell, or 1.1 a nm² (acac is acetylacetonate, C5H7O2)", "note": "Its own record lists doubts.", "rev-vdW-DF2": -1.96, "r²SCAN+rVV10": -2.84, "optB88-vdW": -1.91, "RPBE": 2.78}, {"member": "Si*, 8 in the cell, or 4.5 a nm²", "rev-vdW-DF2": -2.28, "r²SCAN+rVV10": -3.15, "optB88-vdW": -2.19, "RPBE": 1.57}, {"member": "Al*, 10 in the cell, or 5.6 a nm²", "rev-vdW-DF2": -2.57, "r²SCAN+rVV10": -3.29, "optB88-vdW": -2.57, "RPBE": 0.76}, {"member": "CO*, 10 in the cell, or 5.6 a nm²", "note": "Its own record lists doubts.", "rev-vdW-DF2": -2.0, "r²SCAN+rVV10": -2.82, "optB88-vdW": -2.02, "RPBE": 2.4}, {"member": "NH*, 10 in the cell, or 5.6 a nm²", "note": "Its own record lists doubts.", "rev-vdW-DF2": -0.67, "r²SCAN+rVV10": -1.1, "optB88-vdW": -0.95, "RPBE": 1.67}, {"member": "O*, 10 in the cell, or 5.6 a nm²", "note": "Its own record lists doubts.", "rev-vdW-DF2": -0.94, "r²SCAN+rVV10": -1.48, "optB88-vdW": -1.19, "RPBE": 1.73}, {"member": "H*, 18 in the cell, or 10.1 a nm²", "note": "Its own record lists doubts.", "rev-vdW-DF2": -1.5, "r²SCAN+rVV10": -2.25, "optB88-vdW": -1.47, "RPBE": 1.73}, {"member": "B*, 20 in the cell, or 11.2 a nm²", "note": "Its own record lists doubts.", "rev-vdW-DF2": -1.84, "r²SCAN+rVV10": -2.31, "optB88-vdW": -1.89, "RPBE": 1.64}], "agreement": {"margin": 0.05, "all methods but RPBE": {"on_each_member's_sign": {"agree": 10, "disagree": 0}, "on_each_pair's_order": {"agree": 40, "disagree": 0, "too_close_to_tell": 5}}, "all methods": {"on_each_member's_sign": {"agree": 0, "disagree": 10}, "on_each_pair's_order": {"agree": 29, "disagree": 10, "too_close_to_tell": 6}}, "r²SCAN+rVV10 against rev-vdW-DF2": {"on_each_member's_sign": {"agree": 10, "disagree": 0}, "on_each_pair's_order": {"agree": 41, "disagree": 0, "too_close_to_tell": 4}, "mean_difference": -0.719, "mean_absolute_difference_as_percent_of_the_mean_size": 38.8, "mean_absolute_difference_in_changes_between_members_as_percent_of_their_mean_size": 26.9}, "optB88-vdW against rev-vdW-DF2": {"on_each_member's_sign": {"agree": 10, "disagree": 0}, "on_each_pair's_order": {"agree": 42, "disagree": 0, "too_close_to_tell": 3}, "mean_difference": -0.034, "mean_absolute_difference_as_percent_of_the_mean_size": 4.6, "mean_absolute_difference_in_changes_between_members_as_percent_of_their_mean_size": 18.5}, "RPBE against rev-vdW-DF2": {"on_each_member's_sign": {"agree": 0, "disagree": 10}, "on_each_pair's_order": {"agree": 31, "disagree": 10, "too_close_to_tell": 4}, "mean_difference": 3.55, "mean_absolute_difference_as_percent_of_the_mean_size": 191.6, "mean_absolute_difference_in_changes_between_members_as_percent_of_their_mean_size": 115.7}}}]}